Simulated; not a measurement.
{"formula": "K2InTiBr6", "space_group": "P-1", "property": "band gap", "method": {"name": "HSE06, without phonons or spin–orbit coupling", "program": "dft", "known_error": "In our tests on 44 magnetic insulators of 3d metals, HSE06 missed the measured gap, mostly an edge of absorption, by 0.7 eV on average, and was usually too wide."}, "notes": ["Whether the gap is direct is judged in the zone of the magnetic cell, which is twice as large as the crystal's primitive cell and folds its bands.", "HSE06 can hold up moments and open a false gap in a compound that is really a metal, as many with one d electron or a mixed valence are.", "HSE06 with spin–orbit coupling isn't set up here for magnets.", "Spin–orbit coupling, which is left out, may change this gap.", "The remaining notes are on the crystal's structure and ground state.", "r²SCAN+U+rVV10 can choose the wrong magnetic order, or give one to a crystal that really has none.", "A U can give moments to a compound with one d electron that really has none, as it does the metal SrVO₃, and VO₂, whose ions really pair.", "With a U, an order of the d orbitals can distort a crystal far more than it really does."], "caution": "The crystal's structure or ground state is in some doubt; see the notes after the results.", "structure": {"cell": {"a": 7.296, "b": 7.447, "c": 7.868, "alpha": 64.76, "beta": 64.06, "gamma": 64.88}, "sites": [["K", "2i", 0.2703, 0.2378, 0.2681], ["In", "1a", 0, 0, 0], ["Ti", "1h", 0.5, 0.5, 0.5], ["Br", "2i", 0.1683, 0.3734, 0.6718], ["Br", "2i", 0.2832, 0.8161, 0.6435], ["Br", "2i", 0.3832, 0.7241, 0.1805]], "relaxed_in": "r²SCAN+U+rVV10 (U = 1.4 eV on Ti)", "starting_structure": "a calculated one from the Alexandria database"}, "values": {"band_gap_eV": 2.31, "gap_type": "indirect", "least_direct_gap_eV": 2.36, "band_gap_with_spin_orbit_eV": null, "sizes_of_the_largest_moments_within_atomic_spheres_μB": {"Ti": 0.87}}, "ground_state": {"method": "r²SCAN+U+rVV10", "program": "dft", "energy_above_hull_meV_per_atom": 39, "band_gap_eV": 1.6, "magnetic_order": "antiferromagnetic", "kind_of_order_is_decided_in_this_method": false}, "notes_on_the_results": {"notes": ["The remaining notes are on the crystal's structure and ground state.", "The crystal's relaxation began in space group R3 with 10 atoms in the primitive cell, and didn't keep that symmetry.", "The magnetic order is undecided, since the lowest states are too close to rank with confidence. The spins lie 7.3 Å or more apart and hardly couple, so they would be paramagnetic at all but the lowest temperatures."]}, "run_times": {"this_property": ["HSE06 single point with band energies (20 atoms, 18 k-points, bands at 8 k-points, spin-polarised): 2.7 min on 32 vCPUs (Intel Xeon)."]}}